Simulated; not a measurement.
{"formula": "Ag2C2O5", "space_group": "P1", "property": "band gap under pressure", "method": {"name": "r²SCAN, from cells of slightly less and more volume with the shape and atoms relaxed, at 0 K", "program": "dft", "known_error": "In our tests of r²SCAN on nine mostly stiff crystals without moments, the gap's dE/d ln V was on average 1.0 eV from the measured one and its dE/dP 7 meV per GPa, though a soft crystal's error per GPa can be many times that."}, "notes": ["The remaining notes are on the crystal's structure and ground state.", "r²SCAN puts Cu's and Ag's filled d levels too high, so such a compound's gap is typically 0.8 to 1.5 eV too narrow, and can close."], "caution": "Some of these results are doubtful; see the notes after them.", "values": {"gap_slope_with_pressure_meV_per_GPa": 20.6, "gap_slope_with_log_volume_eV": -0.68, "least_direct_gap_slope_with_log_volume_eV": -0.69, "hydrostatic_bulk_modulus_GPa": 32.9}, "structure": {"cell": {"a": 3.791, "b": 5.283, "c": 5.696, "alpha": 75.92, "beta": 96.84, "gamma": 88.52}, "sites": [["Ag", "1a", 0, 0, 0], ["Ag", "1a", 0.2675, 0.2363, 0.3981], ["C", "1a", 0.3865, 0.5091, 0.8612], ["C", "1a", 0.6874, 0.7071, 0.5007], ["O", "1a", 0.217, 0.5777, 1.0126], ["O", "1a", 0.4921, 0.7223, 0.6932], ["O", "1a", 0.453, 0.2805, 0.8475], ["O", "1a", 0.7106, 0.9319, 0.3659], ["O", "1a", 0.8074, 0.4953, 0.4831]], "relaxed_in": "r²SCAN", "starting_structure": "a calculated one from the Alexandria database"}, "ground_state": {"method": "r²SCAN", "program": "dft", "energy_above_hull_meV_per_atom": 80, "band_gap_eV": 2.24, "magnetic_order": "none"}, "notes_on_the_results": {"notes": ["With 2% less and more volume (steps of 0.02 in ln V), and the shape and atoms relaxed, the pressure changes by +0.76 and −0.55 GPa, which is a bulk modulus of 32.9 GPa. Each 1% of volume changes a by 0.31%, b by 0.17% and c by 0.52%, and the angles too.", "The r²SCAN gap changes by +16 meV when squeezed and by −11 meV when stretched, so dE/d ln V is −0.68 eV and dE/dP is 20.6 meV per GPa.", "The least direct gap changes by +16 meV when squeezed and by −12 meV when stretched, so its dE/d ln V is −0.69 eV and its dE/dP is 21.1 meV per GPa.", "A slope of under 1 eV in the volume is within the method's error, so even its sign is unsure.", "The remaining notes are on the crystal's structure and ground state.", "The crystal's relaxation moved far from the starting structure."]}, "run_times": {"this_property": ["r²SCAN relaxation in a fixed cell, 11 runs (9 atoms, 350 k-points): from 16 s (4 steps) to 55 s (8 steps) on 16 vCPUs, summing to 5.0 min.", "r²SCAN single point with band energies, 3 runs (9 atoms, bands at 140 k-points): from 15 s (96 k-points) to 18 s (90 k-points) on 4 vCPUs (AMD EPYC), summing to 48 s.", "Together these used 84 vCPU-minutes."]}}